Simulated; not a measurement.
{"formula": "TiSe2", "space_group": "P-3m1", "property": "the optical frequencies, with the atoms that move in each", "method": {"name": "lattice dynamics at Γ, starting from the crystal as relaxed in LDA", "program": "our DFT code", "run_in": "LDA", "as_run": ["Our DFT code calculated the vibrations at Γ by perturbation theory in LDA, for the relaxed crystal."], "in_general": "The harmonic frequencies at the zone centre of the primitive cell are calculated in the ground state's own method and magnetic order, for a metal or an insulator. They leave out the longitudinal shift, anharmonicity and the rest of the zone, so they can't show that a crystal is stable. Against 15 or more crystals' measurements, r²SCAN's and HSE06's highest frequency was typically 2 or 3% off, more if soft. Our DFT code gives the force constants, or VASP the forces on displaced atoms, from which our own scripts take them. The scripts impose the crystal's symmetry and the acoustic sum rule, and find the modes."}, "notes": ["Our DFT code calculated the vibrations at Γ by perturbation theory in LDA, for the relaxed crystal."], "values": {"lowest_optical_vibration_at_Γ_in_cm⁻¹": 143, "highest_vibration_at_Γ_without_the_longitudinal_shift_in_cm⁻¹": 316}, "structure": {"cell": {"a": 3.439, "c": 5.798}, "sites": [["Ti", "1a", 0, 0, 0], ["Se", "2d", "1/3", "2/3", 0.2652]], "relaxed_in": "LDA", "starting_structure": "a measured one from the Crystallography Open Database"}, "notes_on_the_results": {"notes": ["Optical vibrations at Γ in cm⁻¹, each with the element that has the largest share of its kinetic energy: 143 (×2, 100% Se), 177 (×2, 77% Ti), 206 (100% Se), 316 (77% Ti).", "Each element's frequency in cm⁻¹, if one of its atoms moved in every primitive cell, all in step, with the other atoms held, as a root mean square over sites and directions: Ti 204 and Se 142. That leaves out the forces between an atom and its own copies, the nearest 3.4 Å away, so an atom that moved alone could be far faster. The root mean square of all the frequencies at Γ, with the three acoustic ones as zero, is 165 cm⁻¹."]}, "run_times": {"this_calculation": ["Our DFT code, LDA DFPT Γ-point phonons with their ground state (3 atoms, 4,356 k-points): 61 s on 16 vCPUs (Intel Xeon)."]}}